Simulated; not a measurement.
{"formula": "Sc2ZrInO", "space_group": "P4/mmm", "property": "relaxed structure and formation energy", "method": {"name": "r²SCAN", "program": "dft", "known_error": "On compounds other than oxides and halides in our tests, it missed measured formation enthalpies by 0.06 eV per atom and volumes by 1.6% on average. Its competing phases and elements may have used any of our builds. Put on one zero, their energies agreed within 0.13 meV per atom in nine of ten, but about one magnetic run in fifty ended in another state."}, "notes": ["A learned potential took the relaxation's first steps, and DFT finished it. No distortion of lower symmetry was looked for, except any that an order of spins or orbitals brings, so the crystal may be unstable against one.", "The hull is built from a list of measured and predicted phases of these elements, in the same method. Most of those were relaxed by a learned potential and then loosely by DFT, which in a few left the potential's cell as it was.", "In our tests the cohesive energies of 22 transition metals missed by 0.4 eV per atom on average, and a compound carries its elements' errors in proportion.", "The states at the Fermi level are averaged over about 0.1 eV.", "Our list of phases has no other structure of this formula, so none was compared."], "caution": "Some of these results are doubtful; see the notes after them.", "structure": {"cell": {"a": 4.368, "c": 4.641}, "sites": [["Sc", "2e", 0, 0.5, 0.5], ["Zr", "1a", 0, 0, 0], ["In", "1c", 0.5, 0.5, 0], ["O", "1b", 0, 0, 0.5]], "relaxed_in": "r²SCAN", "before_relaxation": {"source": "a calculated one from the Alexandria database", "space_group": "P4/mmm", "cell": {"a": 4.403, "c": 4.643}, "sites": [["Sc", "2e", 0, 0.5, 0.5], ["Zr", "1a", 0, 0, 0], ["In", "1c", 0.5, 0.5, 0], ["O", "1b", 0, 0, 0.5]]}}, "values": {"formation_energy_eV_per_atom": -1.488, "energy_above_hull_meV_per_atom": 78, "cohesive_energy_eV_per_atom": 5.29, "band_gap_eV": 0.0, "states_at_fermi_level_per_eV_per_atom": 0.65, "unenhanced_sommerfeld_coefficient_mJ_per_K2_per_mol_of_atoms": 1.53, "density_g_per_cm3": 5.85, "volume_Å3_per_atom": 17.71, "magnetic_order": "ferromagnetic", "kind_of_order_is_decided_in_this_method": false, "dimensions_of_bonding": 3, "is_polar": false, "nearest_neighbours_Å": {"Sc–O": 2.18, "Zr–O": 2.32, "Zr–In": 3.09}, "neighbours": {"Sc": "2 O at 2.18 Å (180° apart), 4 Sc at 3.09 Å, 4 Zr at 3.19 Å and 4 In at 3.19 Å", "Zr": "2 O at 2.32 Å (180° apart), 4 In at 3.09 Å and 8 Sc at 3.19 Å", "In": "4 Zr at 3.09 Å and 8 Sc at 3.19 Å [cuboctahedron]", "O": "4 Sc at 2.18 Å and 2 Zr at 2.32 Å [OSc₄Zr₂ octahedron]"}, "lowest_mixture_of_other_formulas": [{"formula": "Sc3InO", "space_group": "Pm-3m", "share_of_atoms": 0.571, "formation_energy_eV_per_atom": -1.612, "structure_is_from": "OQMD"}, {"formula": "Zr3In", "space_group": "Pm-3m", "share_of_atoms": 0.171, "formation_energy_eV_per_atom": -0.298, "structure_is_from": "the Materials Project"}, {"formula": "Sc2O3", "space_group": "Ia-3", "share_of_atoms": 0.143, "formation_energy_eV_per_atom": -3.857, "structure_is_from": "the Materials Project"}, {"formula": "Zr5In3", "space_group": "I4/mcm", "share_of_atoms": 0.114, "formation_energy_eV_per_atom": -0.375, "structure_is_by_analogy": true}], "energy_above_that_mixture_meV_per_atom": 78}, "notes_on_the_results": {"notes": ["Its moments are too faint for the states to be ranked, so the kind of order isn't decided.", "The formation energy is relative to hcp Sc (ferromagnetic in r²SCAN, unlike the real metal; the moments lower that metal by about 40 meV per Sc atom), ω-Zr (lower in r²SCAN than its usual form), tetragonal In and O₂ molecules.", "DFT often gives a metal weak moments that the real one lacks, so this one's may not be real."]}, "run_times": {"relaxation_and_ground_state": ["The learned potential PET-MAD, first guess at the structure, which DFT may not use (5 atoms): 9 s on 4 vCPUs (AMD EPYC).", "r²SCAN single point, 16 runs: from 6 s (5 atoms, 96 k-points, spin-polarised) to 44 s (10 atoms, 192 k-points, spin-polarised, light settings) on 4 vCPUs (AMD EPYC), summing to 4.1 min.", "r²SCAN single point (10 atoms, 512 k-points, spin-polarised): 23 s on 16 vCPUs (AMD EPYC).", "r²SCAN relaxation (5 atoms, 400 k-points, spin-polarised, 5 steps): 20 s on 4 vCPUs (AMD EPYC).", "r²SCAN relaxation, 2 runs (spin-polarised, 4 steps): 13 s (5 atoms, 1,024 k-points) and 27 s (10 atoms, 512 k-points) on 16 vCPUs (AMD EPYC).", "r²SCAN single point with band energies (5 atoms, 1,024 k-points, bands at 234 k-points, spin-polarised): 12 s on 16 vCPUs (AMD EPYC).", "Together these used 38 vCPU-minutes."]}}